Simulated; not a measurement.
{"formula": "C12H14Cl2N2OS", "space_group": "P-1", "property": "electric field gradients and quadrupole couplings", "method": {"name": "r²SCAN+rVV10", "program": "dft", "known_error": "In our tests on 74 crystals, 83 quadrupole couplings of various elements lay typically 10% from the measured ones, and within 25% four times in five, though small ones can be far off."}, "notes": ["The gradients are for atoms at rest. Vzz is the tensor's principal value of largest size. A coupling is the size of eQVzz/h, for the isotope's tabulated quadrupole moment Q (Stone, IAEA, INDC(NDS)-0833, 2021). A site's number counts its element's sites in the structure's order.", "Our tests had no ²H, and no ¹⁴N in a molecule. Where water or a CH₃, NH₃ or NH₄ group turns, a measured coupling is an average, and can be far smaller.", "The remaining notes are on the crystal's structure and ground state.", "In a crystal of molecules, the gap in r²SCAN+rVV10 was typically 35 to 45% narrower than by G₀W₀ in our tests."], "caution": "Some of these results are doubtful; see the notes after them.", "values": {"sites": {"C1": {"Vzz_1e21_V_per_m2": 2.25, "asymmetry": 0.4}, "C2": {"Vzz_1e21_V_per_m2": -2.29, "asymmetry": 0.55}, "C3": {"Vzz_1e21_V_per_m2": -3.17, "asymmetry": 0.86}, "C4": {"Vzz_1e21_V_per_m2": 2.8, "asymmetry": 0.22}, "C5": {"Vzz_1e21_V_per_m2": -3.44, "asymmetry": 0.68}, "C6": {"Vzz_1e21_V_per_m2": 0.97, "asymmetry": 0.46}, "C7": {"Vzz_1e21_V_per_m2": 2.25, "asymmetry": 0.97}, "C8": {"Vzz_1e21_V_per_m2": 3.88, "asymmetry": 0.84}, "C9": {"Vzz_1e21_V_per_m2": 2.39, "asymmetry": 0.22}, "C10": {"Vzz_1e21_V_per_m2": 0.8, "asymmetry": 0.35}, "C11": {"Vzz_1e21_V_per_m2": 0.78, "asymmetry": 0.84}, "C12": {"Vzz_1e21_V_per_m2": 0.98, "asymmetry": 0.29}, "H1": {"Vzz_1e21_V_per_m2": 2.84, "asymmetry": 0.04, "isotope": "2H", "quadrupole_coupling_size_MHz": 0.196, "highest_NQR_line_MHz": 0.149}, "H2": {"Vzz_1e21_V_per_m2": 2.87, "asymmetry": 0.09, "isotope": "2H", "quadrupole_coupling_size_MHz": 0.198, "highest_NQR_line_MHz": 0.153}, "H3": {"Vzz_1e21_V_per_m2": 2.79, "asymmetry": 0.03, "isotope": "2H", "quadrupole_coupling_size_MHz": 0.193, "highest_NQR_line_MHz": 0.146}, "H4": {"Vzz_1e21_V_per_m2": 2.8, "asymmetry": 0.21, "isotope": "2H", "quadrupole_coupling_size_MHz": 0.194, "highest_NQR_line_MHz": 0.155}, "H5": {"Vzz_1e21_V_per_m2": 2.83, "asymmetry": 0.07, "isotope": "2H", "quadrupole_coupling_size_MHz": 0.196, "highest_NQR_line_MHz": 0.15}, "H6": {"Vzz_1e21_V_per_m2": 2.8, "asymmetry": 0.04, "isotope": "2H", "quadrupole_coupling_size_MHz": 0.194, "highest_NQR_line_MHz": 0.147}, "H7": {"Vzz_1e21_V_per_m2": 2.79, "asymmetry": 0.04, "isotope": "2H", "quadrupole_coupling_size_MHz": 0.192, "highest_NQR_line_MHz": 0.146}, "H8": {"Vzz_1e21_V_per_m2": 2.81, "asymmetry": 0.03, "isotope": "2H", "quadrupole_coupling_size_MHz": 0.194, "highest_NQR_line_MHz": 0.147}, "H9": {"Vzz_1e21_V_per_m2": 2.77, "asymmetry": 0.04, "isotope": "2H", "quadrupole_coupling_size_MHz": 0.191, "highest_NQR_line_MHz": 0.145}, "H10": {"Vzz_1e21_V_per_m2": 2.75, "asymmetry": 0.04, "isotope": "2H", "quadrupole_coupling_size_MHz": 0.19, "highest_NQR_line_MHz": 0.144}, "H11": {"Vzz_1e21_V_per_m2": 2.81, "asymmetry": 0.04, "isotope": "2H", "quadrupole_coupling_size_MHz": 0.195, "highest_NQR_line_MHz": 0.148}, "H12": {"Vzz_1e21_V_per_m2": 2.79, "asymmetry": 0.03, "isotope": "2H", "quadrupole_coupling_size_MHz": 0.192, "highest_NQR_line_MHz": 0.146}, "H13": {"Vzz_1e21_V_per_m2": 3.23, "asymmetry": 0.19, "isotope": "2H", "quadrupole_coupling_size_MHz": 0.223, "highest_NQR_line_MHz": 0.178}, "H14": {"Vzz_1e21_V_per_m2": 2.86, "asymmetry": 0.07, "isotope": "2H", "quadrupole_coupling_size_MHz": 0.198, "highest_NQR_line_MHz": 0.152}, "O": {"Vzz_1e21_V_per_m2": -15.2, "asymmetry": 0.08, "isotope": "17O", "quadrupole_coupling_size_MHz": 9.44, "highest_NQR_line_MHz": 2.83}, "N1": {"Vzz_1e21_V_per_m2": -6.72, "asymmetry": 0.6, "isotope": "14N", "quadrupole_coupling_size_MHz": 3.32, "highest_NQR_line_MHz": 2.99}, "N2": {"Vzz_1e21_V_per_m2": -6.83, "asymmetry": 0.42, "isotope": "14N", "quadrupole_coupling_size_MHz": 3.38, "highest_NQR_line_MHz": 2.89}, "S": {"Vzz_1e21_V_per_m2": 20.4, "asymmetry": 0.73, "isotope": "33S", "quadrupole_coupling_size_MHz": 34.3, "highest_NQR_line_MHz": 18.6}, "Cl1": {"Vzz_1e21_V_per_m2": 35.6, "asymmetry": 0.11, "Vzz_axis": "towards a neighbouring C", "isotope": "35Cl", "quadrupole_coupling_size_MHz": 70.4, "highest_NQR_line_MHz": 35.3}, "Cl2": {"Vzz_1e21_V_per_m2": 35.1, "asymmetry": 0.14, "Vzz_axis": "towards a neighbouring C", "isotope": "35Cl", "quadrupole_coupling_size_MHz": 69.3, "highest_NQR_line_MHz": 34.8}}}, "structure": {"cell": {"a": 5.641, "b": 10.492, "c": 11.643, "alpha": 89.8, "beta": 86.1, "gamma": 78.21}, "sites": [["C", "2i", 0.0083, 0.2666, 0.4485], ["C", "2i", 0.0288, 0.886, 0.7021], ["C", "2i", 0.0961, 0.8315, 0.5924], ["C", "2i", 0.152, 0.1573, 0.2305], ["C", "2i", 0.1851, 0.3084, 0.3785], ["C", "2i", 0.2059, 0.4663, 0.7718], ["C", "2i", 0.2262, 0, 0.8389], ["C", "2i", 0.2569, 0.2269, 0.7892], ["C", "2i", 0.2602, 0.2542, 0.2702], ["C", "2i", 0.2607, 0.366, 0.9656], ["C", "2i", 0.3314, 0.3472, 0.8365], ["C", "2i", 0.392, 0.6724, 0.1878], ["H", "2i", 0.0091, 0.4821, 0.7873], ["H", "2i", 0.0428, 0.6928, 0.4662], ["H", "2i", 0.068, 0.3672, 0.9852], ["H", "2i", 0.1306, 0.0677, 0.6849], ["H", "2i", 0.2104, 0.112, 0.147], ["H", "2i", 0.249, 0.4559, 0.6793], ["H", "2i", 0.2644, 0.5528, 0.8019], ["H", "2i", 0.2963, 0.4595, 0.9927], ["H", "2i", 0.2946, 0.7577, 0.1442], ["H", "2i", 0.3652, 0.2912, 0.0178], ["H", "2i", 0.3322, 0.5865, 0.1573], ["H", "2i", 0.3419, 0.6833, 0.2799], ["H", "2i", 0.3825, 0.1195, 0.9309], ["H", "2i", 0.4052, 0.2849, 0.2187], ["O", "2i", 0.1714, 0.2264, 0.6952], ["N", "2i", 0.1296, 0.9896, 0.7384], ["N", "2i", 0.2958, 0.1173, 0.8572], ["S", "2i", 0.267, 0.8856, 0.9403], ["Cl", "2i", 0.3082, 0.8894, 0.5035], ["Cl", "2i", 0.3192, 0.4301, 0.4284]], "relaxed_in": "r²SCAN+rVV10", "starting_structure": "a measured one from the Crystallography Open Database"}, "ground_state": {"method": "r²SCAN+rVV10", "program": "dft", "energy_above_hull_meV_per_atom": 233, "magnetic_order": "none"}, "notes_on_the_results": {"notes": ["By Löwdin's projections, Cl1's p orbital along the axis of Vzz holds 1.27 electrons, and the two across it 1.93 each on average; Cl2's p orbital along the axis of Vzz holds 1.27 electrons, and the two across it 1.94 each on average. These counts move charge from anions to cations, so they compare only between sites with like neighbours, and to about 0.03 electron. In our tests such counts followed large changes of a gradient, but not always those of about 10%.", "Where the asymmetry is near 1, Vzz's sign and axis say little."]}, "run_times": {"this_property": ["r²SCAN+rVV10 single point with electric field gradients (64 atoms, 72 k-points): 48 s on 16 vCPUs (Intel Xeon).", "r²SCAN+rVV10 single point (64 atoms, 72 k-points): 88 s on 16 vCPUs (Intel Xeon).", "Together these used 36 vCPU-minutes."]}}